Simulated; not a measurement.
{"formula": "Sr2Pt3Al5", "space_group": "Cmc2_1", "property": "relaxed structure and formation energy", "method": {"name": "r²SCAN", "program": "our DFT code", "known_error": "On alloys and other crystals with few anions or none in our tests, it missed measured formation enthalpies by 0.05 eV per atom and volumes by 1.5% on average. Its competing phases and elements may have used any of our builds. Put on one zero, their energies agreed within 0.13 meV per atom in nine of ten, but about one magnetic run in fifty ended in another state."}, "notes": ["The values with spin–orbit coupling rest on a further run, with no atom moved. All the others leave it out. In our tests on six compounds, our DFT code and VASP differed by 0.01 eV per atom on average in the coupling's effect on the formation energy.", "The hull is built from a list of measured and predicted phases of these elements, in the same method. Most of those were relaxed by a learned potential and then loosely by DFT, which in a few left the potential's cell as it was.", "In our tests the cohesive energies of 22 transition metals missed by 0.4 eV per atom on average, and a compound carries its elements' errors in proportion.", "The states at the Fermi level are averaged over about 0.1 eV.", "A label such as Sr1 counts that element's sites, in the structure's order.", "The formation energy is relative to fcc Sr (ferromagnetic in r²SCAN, unlike the real metal; the moments lower that metal by about 8 meV per Sr atom), fcc Pt and fcc Al."], "caution": "Some of these results are doubtful; see the notes after them.", "values": {"formation_energy_eV_per_atom": -0.821, "energy_above_hull_meV_per_atom": 139, "cohesive_energy_eV_per_atom": 4.68, "band_gap_eV": 0.0, "states_at_fermi_level_per_eV_per_atom": 0.46, "unenhanced_sommerfeld_coefficient_mJ_per_K2_per_mol_of_atoms": 1.09, "density_g_per_cm3": 7.51, "volume_Å3_per_atom": 19.8, "magnetic_order": "none", "formation_energy_with_spin_orbit_eV_per_atom": -0.809, "band_gap_with_spin_orbit_eV": 0.0, "states_at_fermi_level_with_spin_orbit_per_eV_per_atom": 0.46, "dimensions_of_bonding": 3, "is_polar": true, "nearest_neighbours_Å": {"Pt–Al": 2.49, "Sr–Pt": 3.0, "Sr–Al": 3.08}, "neighbours": {"Sr1": "5 Pt (1 at 3.00, 2 at 3.18 and 2 at 3.43 Å), 6 Al at 3.31 to 3.44 Å and 2 Sr at 3.57 Å", "Sr2": "10 Al at 3.08 to 3.44 Å and 6 Pt at 3.17 to 3.54 Å", "Pt1": "6 Al at 2.57 to 2.83 Å and 3 Sr (1 at 3.00 and 2 at 3.17 Å)", "Pt2": "7 Al at 2.56 to 2.73 Å and 3 Sr (2 at 3.30 and 1 at 3.54 Å)", "Pt3": "4 Al (2 at 2.49, 1 at 2.56 and 1 at 2.61 Å) and 5 Sr (2 at 3.18, 2 at 3.43 and 1 at 3.52 Å)", "Al1": "3 Pt (2 at 2.49 and 1 at 2.66 Å), 5 Al (1 at 2.99, 2 at 3.14 and 2 at 3.37 Å) and 4 Sr (2 at 3.17, 1 at 3.42 and 1 at 3.43 Å)", "Al2": "4 Pt (2 at 2.61, 1 at 2.62 and 1 at 2.73 Å), 5 Al (1 at 2.70, 2 at 3.10 and 2 at 3.11 Å) and 3 Sr (2 at 3.17 and 1 at 3.25 Å)", "Al3": "3 Pt (2 at 2.57 and 1 at 2.61 Å), 4 Al (1 at 2.70, 1 at 2.99 and 2 at 3.10 Å) and 3 Sr (2 at 3.08 and 1 at 3.16 Å)", "Al4": "4 Pt (1 at 2.56, 1 at 2.61 and 2 at 2.83 Å), 5 Al (1 at 2.95, 2 at 3.11 and 2 at 3.37 Å) and 1 Sr at 3.44 Å", "Al5": "3 Pt (1 at 2.56 and 2 at 2.57 Å), 3 Al (1 at 2.95 and 2 at 3.14 Å) and 5 Sr (1 at 3.12, 2 at 3.31 and 2 at 3.44 Å)"}, "lowest_mixture_of_other_formulas": [{"formula": "Sr4Pt9Al13", "space_group": "P-6m2", "share_of_atoms": 0.52, "formation_energy_eV_per_atom": -1.025, "structure_is_by_analogy": true}, {"formula": "SrPtAl2", "space_group": "Cmcm", "share_of_atoms": 0.48, "formation_energy_eV_per_atom": -0.888, "structure_is_by_analogy": true}], "energy_above_that_mixture_meV_per_atom": 139}, "structure": {"cell": {"a": 4.342, "b": 26.533, "c": 6.874}, "sites": [["Sr", "4a", 0, 0.0185, 0], ["Sr", "4a", 0, 0.3202, 0.043], ["Pt", "4a", 0, 0.112, 0.7545], ["Pt", "4a", 0, 0.2733, 0.5603], ["Pt", "4a", 0, 0.435, 0.7875], ["Al", "4a", 0, 0.1058, 0.3678], ["Al", "4a", 0, 0.2067, 0.8635], ["Al", "4a", 0, 0.2146, 0.2546], ["Al", "4a", 0, 0.3687, 0.5069], ["Al", "4a", 0, 0.4338, 0.1593]], "relaxed_in": "r²SCAN", "before_relaxation": {"source": "a guess, made by putting other elements into a known structure and scaling its cell", "space_group": "Cmc2_1", "cell": {"a": 4.343, "b": 25.457, "c": 7.072}, "sites": [["Sr", "4a", 0, 0.0232, 0], ["Sr", "4a", 0, 0.3245, 0.0707], ["Pt", "4a", 0, 0.11, 0.7532], ["Pt", "4a", 0, 0.2713, 0.5799], ["Pt", "4a", 0, 0.4518, 0.7906], ["Al", "4a", 0, 0.0996, 0.3736], ["Al", "4a", 0, 0.2068, 0.8759], ["Al", "4a", 0, 0.2094, 0.2782], ["Al", "4a", 0, 0.374, 0.5272], ["Al", "4a", 0, 0.4476, 0.1724]]}}, "notes_on_the_results": {"notes": ["DFT reaches this structure both by itself and after a learned potential has taken the relaxation's first steps. No distortion of lower symmetry was looked for, except any that an order of spins or orbitals brings, so the crystal may be unstable against one.", "The crystal's relaxation moved far from the starting structure.", "Another structure of this formula, one from Alexandria in space group Ibam, lies 79 meV per atom below the crystal. That structure has a formation energy of −0.900 eV per atom and 19.8 Å³ per atom, and is listed with 20 atoms in its primitive cell. On its own mesh of k-points, that structure's gap is zero in r²SCAN.", "No lower state came from starting with parallel spins."]}, "run_times": {"relaxation_and_ground_state": ["The learned potential PET-MAD, first guess at the structure, which DFT may not use (20 atoms): 16 s on 4 vCPUs (AMD EPYC).", "Our DFT code, r²SCAN single point, 3 runs (20 atoms): from 35 s (80 k-points, light settings) to 74 s (36 k-points, spin-polarised) on 4 vCPUs (Intel Xeon), summing to 2.7 min.", "Our DFT code, r²SCAN single point, 3 runs (20 atoms): from 16 s (80 k-points, spin-polarised, light settings) to 62 s (288 k-points) on 16 vCPUs (Intel Xeon), summing to 99 s.", "Our DFT code, r²SCAN relaxation, 3 runs (20 atoms): from 28 s (48 k-points, 6 steps) to 49 s (288 k-points, 4 steps) on 16 vCPUs (Intel Xeon), summing to 1.9 min.", "Our DFT code, r²SCAN single point with band energies (20 atoms, 120 k-points, bands at 123 k-points): 64 s on 16 vCPUs (Intel Xeon).", "Our DFT code, r²SCAN single point with density of states (20 atoms, 100 k-points, 800-point k-mesh for the density of states): 50 s on 16 vCPUs (Intel Xeon).", "Our DFT code, r²SCAN+SOC single point with density of states (20 atoms, 100 k-points, 800-point k-mesh for the density of states): 5.2 min on 16 vCPUs (Intel Xeon).", "Together these used 3.1 vCPU-hours."]}}